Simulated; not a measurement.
{"material": "A free film of polar orthorhombic (Pca2₁) HfO2 with (111) faces, 3 layers of cations thick, at its crystal's own lattice, with 4 × (H2O taken up) on each face of the cell, with 1 × (H⁺ taken off on the polarisation's positive face and H⁺ added on its negative one) in the cell", "series": ["A free film of polar orthorhombic (Pca2₁) HfO2 with (111) faces, at its crystal's own lattice, with 4 × (H2O taken up) on each face of the cell, with 1 × (H⁺ taken off on the polarisation's positive face and H⁺ added on its negative one) in the cell. What changes is the thickness.", "A free film of a compound in the phase polar orthorhombic (Pca2₁) with (111) faces, 3 layers of cations thick, at its crystal's own lattice, with 4 × (H2O taken up) on each face of the cell, with 1 × (H⁺ taken off on the polarisation's positive face and H⁺ added on its negative one) in the cell. What changes is the compound.", "A free film of polar orthorhombic (Pca2₁) HfO2 with (111) faces, 3 layers of cations thick, at its crystal's own lattice, with 4 × (H2O taken up) on each face of the cell. What changes is what cancels the polarisation's bound charge."], "method": "Plane-wave PAW DFT in VASP 6.6.1, with static nuclei and a 600 eV cutoff, on a neutral periodic film of Hf12O32H16 with 14 Å of vacuum and a dipole correction. It was cut from the crystal's r²SCAN+rVV10 structure (indexed on a cell of 5.225, 5.015 and 5.038 Å at 90.0°, 90.0° and 90.0°), with a face of 7.108 × 7.242 Å at 60.8°. Energies are on a 1×2 k-mesh that is shifted off Γ. Levels are on a 2×2 one with Γ, which can miss a band's edge, and so are HSE06's energies, as differences from r²SCAN+rVV10's. One-shot HSE06 is HSE06's energy and levels on r²SCAN+rVV10's orbitals, without self-consistency. There is no vibrational energy, substrate or electrode. The learned potential PET-MAD, with an electrostatic term of ours, relaxed 1523 arrangements of a face on 1 cut of the crystal, with the inside held, and then 48 whole films. It also relaxed 7 starts made from the forms that like films take at another thickness or strain, in a smaller cell or in a like compound. With steps from PET-MAD, r²SCAN+rVV10 relaxed 5 structures, and this is the lowest that keeps the phase. The others ended +0.06, +0.10, +0.14 and +0.16 eV from it. No larger cell was searched, and no other phase unless this film or a like one fell into it. Every atom was free, with no symmetry. The other functionals' values are single points on that structure and on its crystal's. By our own marks, a film keeps its phase if at most a twentieth of its middle layers' bonds break, as few are new, and as vectors they lie within 0.35 Å of the crystal's on average. A bond that moves by over 1.2 Å counts as broken.", "known_errors": ["We have no measured energy for this sort of ending.", "The crystals' ionisation energies in HSE06, one-shot or self-consistent, against 9 from photoemission on oxides and GaN: 7% off on average (our mark is 10%), and 3 are too large in size; the changes between them are 71% off (mark 50%), and 24 of 27 go the right way. This missed our marks.", "A search with twice the effort, from another seed, found a lower form, by over 0.02 J/m², in 3 of 34 films with an ending or moved ions that keep their phase. The largest gain was 0.09 J/m², or 8% of their mean surface energy.", "The records give the forms so found, but a film with no such start may have missed as much.", "With hydrogen on the faces, the levels depend on which of several nearly tied arrangements is lowest. In 33 of our first 94 watered films with several forms, those within 0.1 eV of each other differed by over 0.5 eV in the vacuum's step, and by up to 1.9 eV, or 30% of an ionisation energy.", "In PBEsol, Quantum ESPRESSO's energies for each area differ from VASP's by 1.1% on average, in 82 of our bare films.", "On average over the 348 of our bare HfO2 films that had both, one-shot HSE06 differs from self-consistent HSE06 by 0.3% in the energy for each area, +0.05 eV (+0.6%) in the ionisation energy and +0.13 eV (+2.5%) in the gap.", "Another code, our DFT code, with its own PAW files, puts the polar, antipolar and tetragonal crystals' r²SCAN+rVV10 energies over the monoclinic's within 2.1 meV per cation of VASP's, and within 3.5%."], "doubts": ["Some of these results are doubtful; see the notes after them."], "thickness_at_the_crystal's_density_nm": 0.88, "r²SCAN+rVV10_phase": "Of the 53 bonds that its middle has as cut, it has broken 0, and it has made 0 new. As vectors they lie 0.08 Å from the crystal's. The coordination there is 6.7. So it keeps its phase.", "energies": {"about": "The film's energy over that of its crystal and the gases, for the area of its two faces, so it's their mean. The cell takes up 8 H2O, as free molecules at 0 K.", "surface_energy_J_per_m2": {"r²SCAN+rVV10": -0.306, "r²SCAN": -0.34, "PBEsol": -0.421, "LDA": -0.753, "one-shot HSE06": -0.206, "HSE06": -0.213}, "the_compound's_usual_phase": "monoclinic (P2₁/c)", "the_film's_energy_over_that_phase's_crystal_and_the_gases_meV_per_cation": {"r²SCAN+rVV10": -98.1, "r²SCAN": -97.2, "PBEsol": -136.9, "LDA": -303.4, "one-shot HSE06": -24.5, "HSE06": -27.3}, "its_own_crystal's_part_of_that_meV_per_cation": {"r²SCAN+rVV10": 44.8, "r²SCAN": 61.7, "PBEsol": 60.0, "LDA": 48.6, "one-shot HSE06": 71.9, "HSE06": 72.4}, "coverage": "8.91 × (H2O taken up) per nm²", "energy_of_the_change_from_the_bare_film_eV": {"for": "the whole cell", "r²SCAN+rVV10": -11.131, "r²SCAN": -9.91, "PBEsol": -9.907, "LDA": -13.13, "one-shot HSE06": -8.388, "HSE06": -8.401, "methods_agree_on_the_sign": "yes"}}, "r²SCAN+rVV10_stress": {"about": "The film's stress beyond its crystal's, as the mean of its two faces. It's positive where a face would shrink, and x is along the cell's first axis.", "surface_stress_N_per_m": {"xx": 0.62, "yy": 0.74, "xy": -0.01}}, "r²SCAN+rVV10_polarisation": {"the_crystal's_bound_charge_by_formal_charges": "0.91 e on each face of the cell (33 μC/cm²), positive on the bottom", "opposite_charge_of_the_moved_ions_e": 1, "cations'_mean_shift_against_the_anions_along_x_y_and_the_normal_A": {"in_the_crystal": [0.204, -0.114, -0.168], "in_the_film's_middle": [0.197, -0.104, -0.178]}, "about_that_shift": "The film's is the crystal's, plus the mean change in each middle cation's offset from the centre of the 8 anions that are its nearest in the unstrained crystal. ", "that_shift_in_the_middle_along_the_crystal's_as_percent_of_it": 99}, "levels_eV": {"the_top's_vacuum_over_the_bottom's": {"r²SCAN+rVV10": -0.87, "r²SCAN": -0.87, "PBEsol": -0.83, "LDA": -0.83, "HSE06": -0.92}, "about_the_edges": "Against the vacuum beside each face. The film's own edges are its last filled and first empty levels, wherever in the film they lie. The crystal's edges are those of the bulk, placed by the mean potential at the middle layers' cations, so they leave out surface states and confinement.", "the_film's_own_edges": {"r²SCAN+rVV10": {"top": {"ionisation_energy": 5.31, "electron_affinity": 0.48}, "bottom": {"ionisation_energy": 6.18, "electron_affinity": 1.36}, "gap": 4.82}, "one-shot HSE06": {"top": {"ionisation_energy": 6.08, "electron_affinity": 0.54}, "bottom": {"ionisation_energy": 6.95, "electron_affinity": 1.42}, "gap": 5.53}, "HSE06": {"top": {"ionisation_energy": 6.03, "electron_affinity": 0.59}, "bottom": {"ionisation_energy": 6.95, "electron_affinity": 1.52}, "gap": 5.43}}, "the_crystal's_edges": {"r²SCAN+rVV10": {"top": {"ionisation_energy": 5.32, "electron_affinity": 0.34}, "bottom": {"ionisation_energy": 6.19, "electron_affinity": 1.22}, "gap": 4.98}, "one-shot HSE06": {"top": {"ionisation_energy": 6.07, "electron_affinity": -0.16}, "bottom": {"ionisation_energy": 6.94, "electron_affinity": 0.71}, "gap": 6.23}, "HSE06": {"top": {"ionisation_energy": 6.03, "electron_affinity": -0.1}, "bottom": {"ionisation_energy": 6.96, "electron_affinity": 0.82}, "gap": 6.14}}, "change_in_the_crystal's_ionisation_energy_from_the_bare_film_as_the_faces'_mean": {"r²SCAN+rVV10": -1.67, "one-shot HSE06": -1.66, "HSE06": -1.63, "methods_agree_on_the_sign": "yes"}}, "r²SCAN+rVV10_structure": {"about": "Coordinations are Hoppe's effective ones, with their weighted bond lengths. An anion's charge is Bader's, with its hydrogens'. A face's anions are those down to 1.2 Å under its outer layer of cations.", "space_group_within_0.05_A": "P1", "its_cut_leaves_two_like_faces": false, "the_crystal": {"coordination": 6.8, "bond_A": 2.131, "bader_charge_e": 2.67, "anions": ["4 O on 3 cations at 2.10 Å, -1.32 e", "4 O on 4 cations at 2.17 Å, -1.34 e"]}, "layers_of_cations_from_the_top": {"coordination": [6.7, 6.7, 6.8], "bond_A": [2.13, 2.129, 2.137], "bader_charge_e": [2.66, 2.66, 2.66]}, "spacings_between_them_A": [2.929, 2.941], "their_changes_from_the_crystal's_percent": [-0.3, 0.1], "each_face's_anions_and_any_foreign_ones_inside": {"top": ["4 O on 3 cations at 2.11 Å, -1.32 e", "2 O on 4 cations at 2.17 Å, -1.33 e", "1 OH on 1 cation at 2.16 Å, -0.69 e", "2 OH on 2 cations at 2.19 Å, -0.70 e", "1 OH2 on 0 cations, -0.02 e", "2 OH2 on 1 cation at 2.32 Å, +0.01 e"], "bottom": ["5 O on 3 cations at 2.12 Å, -1.31 e", "2 O on 4 cations at 2.17 Å, -1.33 e", "2 OH on 1 cation at 2.10 Å, -0.68 e", "1 OH on 2 cations at 2.18 Å, -0.69 e", "2 OH2 on 1 cation at 2.28 Å, -0.01 e"]}, "cell_A": [[7.108, 0.0, 0.0], [3.538, 6.319, 0.0], [0.0, 0.0, 27.2]], "fractional_positions": {"H": "0.0267 0.7758 0.7419; 0.9306 0.7932 0.6871; 0.2537 0.5105 0.6855; 0.1465 0.9083 0.6755; 0.4891 0.3952 0.6661; 0.6206 0.9513 0.6637; 0.1299 0.1208 0.6503; 0.6324 0.6873 0.6410; 0.9753 0.4801 0.6376; 0.0521 0.0736 0.2915; 0.6032 0.4433 0.2851; 0.8501 0.4996 0.2790; 0.4364 0.7670 0.2781; 0.0648 0.5209 0.2772; 0.5496 0.2707 0.2638; 0.0127 0.8025 0.2581", "O": "0.0686 0.7539 0.7079; 0.3622 0.3786 0.6695; 0.2138 0.9657 0.6530; 0.7583 0.8383 0.6527; 0.5746 0.6097 0.6226; 0.0363 0.3535 0.6175; 0.6403 0.2234 0.6007; 0.1195 0.6863 0.5964; 0.4489 0.0193 0.5824; 0.9952 0.0559 0.5577; 0.8187 0.6372 0.5426; 0.4543 0.5367 0.5421; 0.2382 0.3170 0.5151; 0.7198 0.0140 0.5032; 0.3082 0.9040 0.4977; 0.7899 0.3589 0.4911; 0.1233 0.7001 0.4747; 0.6487 0.7294 0.4470; 0.1140 0.2290 0.4373; 0.4959 0.3116 0.4344; 0.9122 0.9977 0.4044; 0.3624 0.7136 0.3931; 0.9717 0.5894 0.3912; 0.4456 0.0411 0.3859; 0.7773 0.3898 0.3669; 0.3134 0.4011 0.3423; 0.7710 0.9009 0.3298; 0.1291 0.0212 0.3221; 0.5622 0.6652 0.2957; 0.0039 0.4222 0.2868; 0.6581 0.2828 0.2826; 0.1337 0.6882 0.2745", "Hf": "0.3207 0.3583 0.5832; 0.7990 0.9040 0.5771; 0.3095 0.8332 0.5763; 0.7808 0.3826 0.5682; 0.9833 0.0352 0.4730; 0.9669 0.5314 0.4721; 0.4501 0.0700 0.4648; 0.4585 0.5828 0.4641; 0.6452 0.7232 0.3657; 0.1223 0.2741 0.3625; 0.6353 0.1987 0.3622; 0.1103 0.7418 0.3510"}}, "notes_on_the_results": {"doubts": ["The first empty level of the film lies so near the vacuum's that it may be a state of the vacuum.", "Some of its molecules are on no cation, and can turn at little cost, so its levels and the vacuum's step are those of just one of many nearly tied arrangements."]}, "run_times": ["a crystal's r²SCAN+rVV10 relaxation in VASP, with steps from PET-MAD (12 atoms): 430 s on 8 vCPUs (AMD EPYC).", "a search of the faces with the learned potential PET-MAD, 5 runs (36 to 60 atoms): 164 to 1,612 s each on 16 vCPUs (AMD EPYC, Intel Xeon).", "a film's r²SCAN+rVV10 relaxation in VASP, with steps from PET-MAD, 8 runs (36 to 60 atoms): 386 to 817 s each on 16 vCPUs (AMD EPYC, Intel Xeon).", "relaxations with the learned potential PET-MAD, 4 runs (36 to 60 atoms): 28 to 107 s each on 8 vCPUs (AMD EPYC, Intel Xeon).", "a film's single points in VASP, in r²SCAN+rVV10, r²SCAN, PBEsol and the LDA, with Bader's charges by critic2, 2 runs (36 to 60 atoms): 451 to 602 s each on 16 vCPUs (AMD EPYC, Intel Xeon).", "a film's one-shot HSE06 single point in VASP, after one in r²SCAN+rVV10, 2 runs (36 to 60 atoms): 454 to 829 s each on 16 vCPUs (AMD EPYC, Intel Xeon).", "a film's HSE06 single point in VASP, after one in r²SCAN+rVV10, 2 runs (36 to 60 atoms): 2,577 to 2,880 s each on 32 vCPUs (AMD EPYC, Intel Xeon).", "a crystal's single points in VASP, in r²SCAN+rVV10, r²SCAN, PBEsol and the LDA, with Bader's charges by critic2, 2 runs (12 atoms): 207 to 257 s each on 8 vCPUs (AMD EPYC).", "a crystal's one-shot HSE06 single point in VASP, after one in r²SCAN+rVV10, 3 runs (12 atoms): 124 to 188 s each on 8 vCPUs (AMD EPYC).", "a crystal's HSE06 single point in VASP, after one in r²SCAN+rVV10, 3 runs (12 atoms): 583 to 1,121 s each on 32 vCPUs (AMD EPYC).", "a crystal's r²SCAN+rVV10 relaxation in VASP, with steps from PET-MAD (12 atoms): 473 s on 16 vCPUs (AMD EPYC).", "a crystal's single points in VASP, in r²SCAN+rVV10, r²SCAN, PBEsol and the LDA, with Bader's charges by critic2 (12 atoms): 176 s on 16 vCPUs (AMD EPYC).", "a molecule's r²SCAN+rVV10 relaxation in VASP, and its single points in the other functionals (3 atoms): 457 s on 16 vCPUs (AMD EPYC)."]}